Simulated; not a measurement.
{"formula": "Ca2RhAl", "space_group": "R3m", "property": "relaxed structure and formation energy", "method": {"name": "r²SCAN+rVV10", "program": "dft", "known_error": "On layered crystals in our tests, it missed measured formation enthalpies by 0.08 eV per atom and volumes by 1.9% on average. Its competing phases and elements may have used any of our builds. Put on one zero, their energies agreed within 0.13 meV per atom in nine of ten, but about one magnetic run in fifty ended in another state."}, "notes": ["A learned potential took the relaxation's first steps, and DFT finished it. No distortion of lower symmetry was looked for, except any that an order of spins or orbitals brings, so the crystal may be unstable against one.", "The hull is built from a list of measured and predicted phases of these elements, in the same method. Most of those were relaxed by a learned potential and then loosely by DFT, which in a few left the potential's cell as it was.", "In our tests the cohesive energies of 22 transition metals missed by 0.4 eV per atom on average, and a compound carries its elements' errors in proportion.", "The states at the Fermi level are averaged over about 0.1 eV.", "A label such as Ca1 counts that element's sites, in the structure's order.", "The formation energy is relative to fcc Ca, fcc Rh and fcc Al.", "Our list of phases has no other structure of this formula, so none was compared."], "values": {"formation_energy_eV_per_atom": -0.459, "energy_above_hull_meV_per_atom": 119, "cohesive_energy_eV_per_atom": 3.96, "band_gap_eV": 0.0, "states_at_fermi_level_per_eV_per_atom": 0.61, "unenhanced_sommerfeld_coefficient_mJ_per_K2_per_mol_of_atoms": 1.43, "density_g_per_cm3": 3.07, "volume_Å3_per_atom": 28.42, "magnetic_order": "none", "dimensions_of_bonding": 2, "is_polar": true, "nearest_neighbours_Å": {"Rh–Al": 2.41, "Ca–Al": 3.14, "Ca–Rh": 3.14}, "neighbours": {"Ca1": "3 Rh at 3.14 Å and 3 Al at 3.15 Å", "Ca2": "3 Al at 3.14 Å and 3 Rh at 3.15 Å", "Rh": "3 Al at 2.41 Å and 6 Ca (3 at 3.14 and 3 at 3.15 Å)", "Al": "3 Rh at 2.41 Å and 6 Ca (3 at 3.14 and 3 at 3.15 Å)"}, "lowest_mixture_of_other_formulas": [{"formula": "RhAl", "space_group": "Pm-3m", "share_of_atoms": 0.5, "formation_energy_eV_per_atom": -1.155, "structure_is_from": "the Materials Project"}, {"formula": "Ca", "share_of_atoms": 0.5}], "energy_above_that_mixture_meV_per_atom": 119}, "structure": {"cell": {"a": 4.181, "c": 22.531}, "sites": [["Ca", "3a", 0, 0, 0], ["Ca", "3a", 0, 0, 0.1787], ["Rh", "3a", 0, 0, 0.4221], ["Al", "3a", 0, 0, 0.7562]], "relaxed_in": "r²SCAN+rVV10", "before_relaxation": {"source": "a calculated one from the Alexandria database", "space_group": "R3m", "cell": {"a": 4.23, "c": 22.105}, "sites": [["Ca", "3a", 0, 0, 0], ["Ca", "3a", 0, 0, 0.1802], ["Rh", "3a", 0, 0, 0.4227], ["Al", "3a", 0, 0, 0.757]]}}, "notes_on_the_results": {"notes": ["The strongest bonds, judged by their lengths, form layers, and the shortest contact between those is Ca–Ca at 4.24 Å.", "No moments survive from a start with parallel spins."]}, "run_times": {"relaxation_and_ground_state": ["The learned potential PET-MAD, first guess at the structure, which DFT may not use (4 atoms): 13 s on 4 vCPUs (AMD EPYC).", "r²SCAN+rVV10 single point, 3 runs (4 atoms): from 8 s (338 k-points, light settings) to 12 s (338 k-points, spin-polarised, light settings) on 4 vCPUs (AMD EPYC), summing to 32 s.", "r²SCAN+rVV10 relaxation (4 atoms, 392 k-points, 6 steps): 22 s on 4 vCPUs (AMD EPYC).", "r²SCAN+rVV10 relaxation (4 atoms, 2,048 k-points, 4 steps): 15 s on 16 vCPUs (AMD EPYC).", "r²SCAN+rVV10 single point with band energies (4 atoms, 400 k-points, bands at 213 k-points): 22 s on 4 vCPUs (AMD EPYC).", "Together these used 9.9 vCPU-minutes."]}}